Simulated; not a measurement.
{"formula": "CsVI3", "space_group": "P6_3/mmc", "property": "band gap", "method": {"name": "HSE06, without phonons or spin–orbit coupling, but for the values that name the coupling", "program": "dft", "known_error": "In our tests on 44 magnetic insulators of 3d metals, HSE06 missed the measured gap, mostly an edge of absorption, by 0.7 eV on average, and was usually too wide."}, "notes": ["Whether the gap is direct is judged in the zone of the magnetic cell, which is twice as large as the crystal's primitive cell and folds its bands.", "Excitations within a partly filled d shell can absorb light far below this gap.", "That is with the moments along c, and is only an estimate, since a magnet's band edges may be other states in the two methods.", "The remaining notes are on the crystal's structure and ground state.", "r²SCAN+U+rVV10 can choose the wrong magnetic order, or give one to a crystal that really has none."], "values": {"band_gap_eV": 3.68, "gap_type": "indirect", "least_direct_gap_eV": 3.77, "band_gap_with_spin_orbit_eV": 3.64, "sizes_of_the_largest_moments_within_atomic_spheres_μB": {"V": 2.67}}, "measured": ["Measured: ordered moment 1.64 μB (for V, neutron diffraction).", "Measured: ordered moment 1.6 μB (CsNiCl3 type, for V, extrapolated to 0 K)."], "structure": {"cell": {"a": 8.11, "c": 6.765}, "sites": [["Cs", "2c", "1/3", "2/3", 0.25], ["V", "2a", 0, 0, 0], ["I", "6h", 0.8358, 0.6716, 0.25]], "relaxed_in": "r²SCAN+U+rVV10 (U = 1 eV on V)", "starting_structure": "a measured one from the Crystallography Open Database"}, "ground_state": {"method": "r²SCAN+U+rVV10", "program": "dft", "energy_above_hull_meV_per_atom": 0, "band_gap_eV": 2.8, "band_gap_with_spin_orbit_eV": 2.76, "magnetic_order": "antiferromagnetic"}, "notes_on_the_results": {"notes": ["The gap with spin–orbit coupling is HSE06's, less the 0.04 eV that the coupling takes from the gap in r²SCAN+U+rVV10 on this structure."]}, "run_times": {"this_property": ["HSE06 single point with band energies (20 atoms, 12 k-points, bands at 8 k-points, spin-polarised): 93 s on 32 vCPUs (AMD EPYC)."]}}